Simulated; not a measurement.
{"material": "amorphous Sn₅₀Zn₅₀ oxide", "family": "amorphous oxide semiconductors", "design": {"base": "Sn", "second": "Zn", "second_percent": 50, "third": null, "third_percent": 0, "fourth": null, "fourth_percent": 0}, "nominal_atomic_percent": {"O": 60.0, "Sn": 20.0, "Zn": 20.0}, "method": "One cell of this glass, which learned potentials quenched from the melt and DFT then relaxed. One cell's values scatter about the glass's. Springs kept the hot anions from pairing. So fast a quench leaves more disorder than a real glass has, and the composition may really crystallise or unmix. VASP then calculated the cells in r²SCAN+rVV10 at one k-point, without spin. A cell counts as relaxed if no force is over 0.15 eV/Å. A learned potential proposes how the ions follow a strain or a field, and directions in which it slides are pinned. That can leave one cell's modulus a fifth too high. The moduli are Voigt's averages, an upper bound. Neighbours are counted within 1.32 times the cation's usual distance to its three nearest anions, and their means are over the cations. The mean bond length averages each kind of bond's median. The formation energy is from the elements' crystals and molecules, whose runs had their own cutoff and k-meshes, with no correction. The electrons' responses are plain r²SCAN's. ε∞ is from our DFT code, by perturbation theory on a 3×3×3 mesh, with the cells as VASP had relaxed them. The ions' part of κ is VASP's, with Born charges from a finite field at one k-point. The spectrum is VASP's, of independent electrons on a 3×3×3 mesh, with the empty bands raised by HSE06's shift. Tauc's line is fitted where α is 30,000 to 200,000 per cm, and no gap is given where it ends well below the cells' lowest transitions. The index is at 633 nm, from our DFT code's ε∞, with that spectrum's dispersion.", "check_against_measurements": {"summary": "Against measurements on dense films and bulk glasses of oxides and oxynitrides, this method's mean error, and its root-mean-square error in a change, were: density 1% low and 5% (45 cases); Young's modulus 18% low and 21% (29 cases); index 1% high and 3% (34 cases); dielectric constant κ 3% low and 37% (76 cases); Tauc gap 13% low and 23% (31 cases, and 1 with no value). Over amorphous materials of all sorts, they were 1% high and 2% for 50 bond lengths, and 1% high and 13% for 53 coordination numbers. No formation energy or thermal conductivity was compared. Those cases had ε∞ from VASP's finite field at one k-point, so the index and κ with our DFT code's ε∞ haven't been compared with measurements.", "properties": {"density": {"bar": "met", "least_change_taken_as_resolved": "12%"}, "Young's modulus": {"bar": "missed, with an error in a change of 21% (23% among films), against a bar of 11% and 64% for predicting no change", "least_change_taken_as_resolved": "26%"}, "refractive index": {"bar": "missed, with an error in a change of 4.1% among films, against a bar of 3.5% and 19% for predicting no change", "least_change_taken_as_resolved": "7%"}, "dielectric constant κ": {"bar": "missed, with an error in a change of 37% (45% among films), against a bar of 15% and 90% for predicting no change", "least_change_taken_as_resolved": "57%"}, "mean bond length": {"bar": "missed, with an error in a change of 2.7% among films, against a bar of 2% and 22% for predicting no change", "least_change_taken_as_resolved": "4%"}, "mean coordination number": {"bar": "missed, with an error in a change of 13% (15% among films), against a bar of 10% and 69% for predicting no change", "least_change_taken_as_resolved": "17%"}}}, "atoms_in_the_cell": {"O": 60, "Sn": 20, "Zn": 20}, "density_g_per_cm3": 6.355, "youngs_modulus_gpa": 131.871, "mean_coordination": 5.25, "mean_bond_length_angstrom": 2.053, "formation_energy_ev_per_atom": -1.697, "static_dielectric_constant": 14.431, "refractive_index": 2.158, "bulk_modulus_gpa": 124.561, "shear_modulus_gpa": 49.817, "electronic_dielectric_constant": 4.381, "hse06_gap_between_levels_at_gamma_ev": 1.742, "failures": [], "structure_from_the_learned_potential": {"cubic_cell_side_angstrom": 10.691, "positions_angstrom": {"O": [[7.426, 2.738, 1.554], [5.704, 7.741, 8.156], [3.628, 6.188, 6.709], [2.55, 3.749, 3.745], [8.059, 7.331, 2.581], [3.007, 0.147, 7.261], [9.612, 0.535, 6.418], [8.444, 8.864, 7.302], [7.77, 10.193, 1.625], [5.671, 4.941, 6.399], [2.695, 0.887, 10.032], [7.123, 3.547, 9.653], [6.71, 7.329, 4.86], [4.183, 3.423, 1.489], [4.074, 0.474, 4.725], [4.421, 5.704, 3.53], [9.896, 3.944, 8.989], [9.714, 8.137, 4.572], [0.367, 6.363, 0.078], [1.536, 0.853, 5.119], [5.364, 8.419, 2.487], [6.396, 7.887, 0.038], [4.829, 5.166, 9.537], [4.218, 9.232, 10.481], [8.159, 2.386, 4.352], [2.826, 7.807, 8.85], [3.213, 3.222, 6.319], [8.604, 1.421, 9.252], [7.701, 2.719, 7.177], [10.608, 2.81, 3.401], [0.977, 5.95, 5.631], [1.293, 9.084, 0.816], [4.434, 8.679, 5.445], [1.476, 4.125, 1.0], [3.605, 6.602, 0.915], [2.243, 1.113, 2.099], [4.935, 2.592, 8.018], [2.154, 9.0, 3.636], [6.86, 10.266, 9.704], [8.547, 5.274, 6.26], [8.133, 6.502, 9.302], [10.091, 10.563, 3.19], [2.147, 4.912, 8.379], [1.374, 8.573, 6.348], [10.179, 1.62, 0.571], [5.582, 2.748, 4.723], [6.192, 0.407, 7.165], [5.473, 1.642, 10.59], [7.251, 10.121, 4.421], [9.161, 8.913, 10.263], [9.999, 5.347, 3.603], [7.31, 4.997, 3.855], [9.172, 4.662, 1.084], [6.325, 5.498, 1.198], [0.187, 3.045, 6.177], [0.789, 9.776, 8.906], [5.323, 0.393, 2.335], [0.001, 7.123, 8.187], [0.704, 1.798, 8.402], [1.686, 6.416, 2.75]], "Sn": [[5.381, 7.039, 6.317], [8.86, 3.09, 10.597], [2.872, 9.87, 9.072], [6.515, 1.576, 8.797], [5.336, 9.776, 3.953], [6.13, 6.511, 2.911], [5.94, 9.8, 0.793], [2.641, 9.815, 5.448], [4.601, 7.151, 9.945], [5.85, 3.666, 0.477], [9.603, 2.301, 7.582], [8.645, 9.242, 3.176], [7.55, 8.393, 9.014], [8.687, 6.414, 4.618], [4.097, 4.395, 7.829], [1.803, 1.937, 6.801], [3.012, 4.979, 2.117], [7.196, 3.765, 5.552], [1.749, 6.665, 7.306], [0.269, 8.13, 10.012]], "Zn": [[8.831, 0.061, 0.08], [0.999, 7.407, 4.354], [0.974, 4.713, 9.874], [10.351, 9.336, 7.113], [6.689, 1.778, 3.134], [0.843, 2.476, 1.814], [4.944, 1.579, 6.247], [2.513, 7.943, 1.803], [9.258, 5.646, 8.047], [0.692, 4.257, 4.634], [0.1, 5.618, 1.829], [3.732, 1.482, 0.863], [2.791, 1.814, 3.792], [7.78, 10.452, 6.347], [8.022, 6.188, 0.477], [0.794, 0.864, 10.07], [1.119, 10.242, 2.423], [8.846, 3.717, 2.926], [9.985, 1.366, 4.551], [4.213, 4.183, 4.755]]}}, "structure_relaxed_by_dft": {"cubic_cell_side_angstrom": 10.664, "positions_angstrom": {"O": [[7.404, 2.73, 1.536], [5.696, 7.703, 8.136], [3.614, 6.172, 6.685], [2.54, 3.746, 3.736], [8.043, 7.321, 2.531], [3.017, 0.15, 7.241], [9.581, 0.514, 6.409], [8.411, 8.807, 7.269], [7.73, 10.184, 1.623], [5.658, 4.927, 6.387], [2.707, 0.897, 10.01], [7.103, 3.543, 9.611], [6.699, 7.321, 4.843], [4.184, 3.411, 1.503], [4.051, 0.482, 4.704], [4.409, 5.708, 3.54], [9.872, 3.925, 8.965], [9.678, 8.13, 4.565], [0.375, 6.344, 0.075], [1.514, 0.842, 5.109], [5.334, 8.4, 2.48], [6.375, 7.876, 0.055], [4.804, 5.137, 9.524], [4.195, 9.213, 10.463], [8.143, 2.378, 4.335], [2.829, 7.781, 8.825], [3.212, 3.202, 6.29], [8.576, 1.412, 9.227], [7.668, 2.69, 7.153], [10.579, 2.805, 3.391], [0.95, 5.934, 5.628], [1.321, 9.05, 0.81], [4.428, 8.663, 5.437], [1.495, 4.113, 0.987], [3.627, 6.588, 0.934], [2.237, 1.111, 2.094], [4.895, 2.566, 8.019], [2.174, 8.988, 3.616], [6.827, 10.232, 9.653], [8.525, 5.243, 6.252], [8.129, 6.487, 9.314], [10.065, 10.534, 3.167], [2.141, 4.87, 8.35], [1.374, 8.545, 6.326], [10.151, 1.623, 0.574], [5.563, 2.733, 4.702], [6.155, 0.383, 7.139], [5.48, 1.618, 10.568], [7.222, 10.108, 4.399], [9.147, 8.903, 10.251], [9.972, 5.355, 3.592], [7.287, 4.992, 3.84], [9.16, 4.649, 1.089], [6.315, 5.484, 1.19], [0.174, 3.038, 6.16], [0.799, 9.757, 8.884], [5.28, 0.401, 2.316], [10.663, 7.109, 8.169], [0.698, 1.776, 8.381], [1.689, 6.407, 2.747]], "Sn": [[5.362, 7.026, 6.292], [8.831, 3.089, 10.572], [2.872, 9.852, 9.049], [6.497, 1.563, 8.762], [5.307, 9.76, 3.934], [6.107, 6.503, 2.889], [5.912, 9.805, 0.772], [2.634, 9.792, 5.438], [4.596, 7.129, 9.926], [5.83, 3.668, 0.457], [9.573, 2.285, 7.563], [8.612, 9.227, 3.16], [7.535, 8.367, 9.001], [8.661, 6.399, 4.622], [4.089, 4.378, 7.806], [1.792, 1.937, 6.782], [3.01, 4.972, 2.115], [7.172, 3.745, 5.53], [1.742, 6.642, 7.29], [0.278, 8.113, 9.99]], "Zn": [[8.815, 0.075, 0.09], [0.99, 7.39, 4.34], [0.966, 4.682, 9.846], [10.317, 9.302, 7.087], [6.665, 1.768, 3.113], [0.849, 2.477, 1.811], [4.91, 1.561, 6.231], [2.565, 7.945, 1.839], [9.228, 5.624, 8.042], [0.688, 4.25, 4.62], [0.101, 5.617, 1.826], [3.738, 1.475, 0.885], [2.781, 1.816, 3.785], [7.749, 10.406, 6.323], [8.039, 6.23, 0.537], [0.807, 0.878, 10.066], [1.115, 10.219, 2.391], [8.826, 3.703, 2.911], [9.974, 1.354, 4.541], [4.204, 4.18, 4.743]]}}, "run_times": ["r²SCAN response to a field in our DFT code, 4 runs (100 atoms): 29 to 33 s each on one H100."]}